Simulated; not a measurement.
{"formula": "Y4SnTeSe2", "space_group": "P2/m", "property": "orbital make-up of the electronic states", "method": {"name": "r²SCAN+rVV10, with Löwdin's projections of the states", "program": "our DFT code", "known_error": "In our tests on 61 crystals, our DFT code and VASP agreed within 0.05 eV on a centre and 1 point on a share nine times in ten, but another choice of orbitals often changes a share by 10 to 60% of itself, and typically moves a centre by 0.1 eV, or by 0.3 for an early metal's d and 0.7 for a metal's p."}, "notes": ["Our DFT code projects the states on free atoms' orbitals, made orthogonal by Löwdin's method, and our own script averages over energy, so counts and shares are approximate.", "A shell's centre is the mean energy of the middle 80% of its filled states, over all its element's atoms, and its marks are the means around their 10% and 90% points. Its count includes its share of the bonds, so a formally empty shell has one too.", "Energies are from the Fermi level, and states are counted down to −17 eV. A shell may have gaps between its marks, so its centre is a mean and needn't be a level. Weight in a distant band can pull a mark far out, and the centre too.", "Densities of states are of both spins, and are converged to about 5%, except beside narrow peaks and in dips. Those at the Fermi level are averaged over about 0.1 eV, so beside a steep edge they take in its tail.", "The rest of the states lies in shells that aren't named, such as most elements' outer s, or in no orbital, as between the atoms. Most metals' empty p shells aren't projected on, so their neighbours' counts and shares take in part of that weight.", "The d shell of Y is wide enough to take in part of the neighbours' states, so its weight in the filled states and at the Fermi level can be too high.", "These states are calculated without spin–orbit coupling, which would split Se 4p, Sn 5p and Te 5p."], "structure": {"cell": {"a": 7.291, "b": 4.213, "c": 7.342, "beta": 109.42}, "sites": [["Y", "2m", 0.2669, 0, 0.7659], ["Y", "2n", 0.2598, 0.5, 0.2458], ["Sn", "1a", 0, 0, 0], ["Te", "1f", 0, 0.5, 0.5], ["Se", "1e", 0.5, 0.5, 0], ["Se", "1g", 0.5, 0, 0.5]], "relaxed_in": "r²SCAN+rVV10", "starting_structure": "a calculated one from the Alexandria database"}, "values": {"filled_shells": {"Y 4d": {"electrons_per_atom": 2.1, "centre_eV": -3.28, "lower_mark_eV": null, "upper_mark_eV": -0.4}, "Sn 5s": {"electrons_per_atom": 1.3, "centre_eV": -7.64, "lower_mark_eV": -8.0, "upper_mark_eV": -6.0}, "Sn 5p": {"electrons_per_atom": 3.2, "centre_eV": -1.94, "lower_mark_eV": -3.8, "upper_mark_eV": -1.1}, "Te 5s": {"electrons_per_atom": 1.6, "centre_eV": -12.72, "lower_mark_eV": -12.9, "upper_mark_eV": -12.4}, "Te 5p": {"electrons_per_atom": 4.5, "centre_eV": -4.33, "lower_mark_eV": -5.6, "upper_mark_eV": -3.2}, "Se 4p": {"electrons_per_atom": 4.6, "centre_eV": -5.02, "lower_mark_eV": -5.9, "upper_mark_eV": -3.9}}, "states_at_the_fermi_level_per_eV_per_atom": 0.34, "mean_states_per_eV_per_atom_in_ranges_from_the_fermi_level": {"−1.5 to 0 eV": 0.27, "−0.3 to 0 eV": 0.35, "0 to 0.3 eV": 0.37, "0 to 1.5 eV": 0.6}, "shares_at_the_fermi_level_percent": {"Y 4d": 80, "Sn 5p": 6, "Se 4p": 4, "Te 5p": 3, "the rest": 7}, "states_at_the_fermi_level_per_eV_per_atom_of_its_element": {"Y 4d": 0.54, "Sn 5s": 0.004, "Sn 5p": 0.15, "Te 5s": 0.004, "Te 5p": 0.077, "Se 4p": 0.056}}, "ground_state": {"method": "r²SCAN+rVV10", "program": "our DFT code", "energy_above_hull_meV_per_atom": 26, "magnetic_order": "none"}, "notes_on_the_results": {"notes": ["Part of Y 4d lies far down, among the s bands, which pull its lower mark down to −8.9 eV, so that isn't given as a value.", "Within 1.5 eV of the Fermi level the density of states, per eV and atom and averaged over about 0.1 eV, is highest (0.91) at +1.35 eV. Within 1.5 eV of the Fermi level it is lowest (0.17) at −0.80 eV."]}, "run_times": {"this_property": ["Our DFT code, r²SCAN+rVV10 single point with density of states (8 atoms, 225 k-points, 1,600-point k-mesh for the density of states): 53 s on 16 vCPUs (AMD EPYC)."]}}